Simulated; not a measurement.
{"formula": "NiMn2Te4", "space_group": "C2/m", "property": "electric field gradients and quadrupole couplings", "method": {"name": "r²SCAN", "program": "our DFT code", "known_error": "In our tests on 74 crystals, none a known magnet or with a U, 83 quadrupole couplings lay typically 10% from the measured ones, but small ones can be far off, and in four salts with nearly degenerate d orbitals Fe's Mössbauer splittings were mostly 1.6 to 3 times too large."}, "notes": ["The gradients are for atoms at rest. Vzz is the tensor's principal value of largest size. A coupling is the size of eQVzz/h, for the isotope's tabulated quadrupole moment Q (Stone, IAEA, INDC(NDS)-0833, 2021). A site's number counts its element's sites in the structure's order.", "Spin–orbit coupling is left out, which can move the gradients at and beside Te. In our tests it moved some heavy elements' by next to nothing, and Bi's in Bi₂Se₃ by over half.", "The gradient at Ni is less sure than the known error says. In our repeats of gradients over 0.3 × 10²¹ V/m² that passed our other checks, our DFT code's and VASP's sizes differed by over a quarter at 17 of 48 sites of Ni and 12 of 44 of Ir, against 4% of all others.", "The gradients are those of the magnetic state, whose order, uneven filling of the orbitals or slight distortion can give a site a gradient or an asymmetry that the structure's symmetry forbids. Where it makes a site's atoms differ, the largest is given. An NQR line leaves out the hyperfine field of that order, which would split it.", "The remaining notes are on the crystal's structure and ground state.", "r²SCAN can give a metal moments that are too large, or that the real one lacks, and can choose the wrong order."], "caution": "Some of these results are doubtful; see the notes after them.", "structure": {"cell": {"a": 13.659, "b": 4.008, "c": 6.949, "beta": 119.26}, "sites": [["Ni", "2a", 0, 0, 0], ["Mn", "4i", 0.2565, 0, 0.2731], ["Te", "4i", 0.1123, 0, 0.4481], ["Te", "4i", 0.3739, 0, 0.0321]], "relaxed_in": "r²SCAN", "starting_structure": "a calculated one from the Alexandria database"}, "values": {"sites": {"Ni": {"Vzz_1e21_V_per_m2": -1.68, "asymmetry": 0.37, "isotope": "61Ni", "quadrupole_coupling_size_MHz": 6.58, "highest_NQR_line_MHz": 3.36}, "Mn": {"Vzz_1e21_V_per_m2": 0.34, "asymmetry": 0.39, "Vzz_axis": "towards a neighbouring Te", "isotope": "55Mn", "quadrupole_coupling_size_MHz": 2.73, "highest_NQR_line_MHz": 0.795}, "Te1": {"Vzz_1e21_V_per_m2": -8.07, "asymmetry": 0.58}, "Te2": {"Vzz_1e21_V_per_m2": -8.91, "asymmetry": 0.17}}}, "ground_state": {"method": "r²SCAN", "program": "our DFT code", "energy_above_hull_meV_per_atom": 85, "magnetic_order": "ferrimagnetic"}, "notes_on_the_results": {"notes": ["By Löwdin's projections, Mn's d orbitals hold 5.49 electrons, and dxy + dx²−y² − (dxz + dyz)/2 − dz² is 0.00, with z along the axis of Vzz. These counts move charge from anions to cations, so they compare only between sites with like neighbours, and to about 0.03 electron. A positive imbalance makes Vzz more positive, but uneven p orbitals, which aren't counted, often outweigh it.", "At Ni, Te1 and Te2, a coarser mesh of k-points may change the gradient by up to a quarter, or by 0.04 × 10²¹ V/m² where it is small.", "The remaining notes are on the crystal's structure and ground state.", "Another structure of this formula, one from Alexandria in space group Fd-3m, lies 17 meV per atom below the crystal."]}, "run_times": {"this_property": ["Our DFT code, r²SCAN single point with electric field gradients, 2 runs (7 atoms, spin-polarised): 48 s (1,152 k-points) and 1.7 min (2,400 k-points) on 16 vCPUs (AMD EPYC).", "Our DFT code, r²SCAN single point (7 atoms, 560 k-points, spin-polarised): 30 s on 16 vCPUs (AMD EPYC).", "Together these used 48 vCPU-minutes."]}}